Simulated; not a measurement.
{"formula": "Y2RuF2", "space_group": "I4/mmm", "property": "Bader charges", "method": {"name": "r²SCAN, with Bader's analysis of the density", "program": "our DFT code", "known_error": "In our tests on over 100 crystals, our DFT code's and VASP's mean charges of an element differed by 0.01 e in the median, and by about 0.3 e at most, in perchlorates, where our DFT code's match a calculation with all the electrons."}, "notes": ["A Bader charge is not an oxidation state: in a salt it's usually smaller, and in an alloy it also counts how the atoms share the space.", "Our own script averages the atoms' charges, and gives any maximum of the density on a bond between two like atoms of a non-metal or metalloid to those atoms.", "Electrons between the atoms, as in an electride, count as an atom's unless the density has a maximum there."], "structure": {"cell": {"a": 3.528, "c": 13.054}, "sites": [["Y", "4e", 0, 0, 0.3726], ["Ru", "2a", 0, 0, 0], ["F", "4d", 0, 0.5, 0.25]], "relaxed_in": "r²SCAN", "starting_structure": "a calculated one from the Alexandria database"}, "values": {"mean_charges_e": {"Y": 1.86, "Ru": -2.0, "F": -0.86}, "mean_basin_volumes_Å3": {"Y": 14.0, "Ru": 30.5, "F": 11.4}}, "ground_state": {"method": "r²SCAN", "program": "our DFT code", "energy_above_hull_meV_per_atom": 70, "magnetic_order": "none"}, "run_times": {"this_property": ["Our DFT code, r²SCAN single point with Bader charges (5 atoms, 1,125 k-points): 10 s on 4 vCPUs (AMD EPYC)."]}}